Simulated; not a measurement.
{"conductor": "RuAl (CsCl type)", "grain_boundary": "asymmetric 35.4° boundary (1 -4 1)/(-11 -4 5) (Σ27)", "guest": "Ru in place of Al", "series": ["Ru in place of Al at the asymmetric 35.4° boundary (1 -4 1)/(-11 -4 5) (Σ27) of RuAl (CsCl type)", "1.77 guests per nm² at the asymmetric 35.4° boundary (1 -4 1)/(-11 -4 5) (Σ27) of RuAl (CsCl type)"], "method_of_the_energies": "Plane-wave PAW DFT in our DFT code, at 0 K, without vibrations or spin–orbit coupling. The periodic cell has 262 atoms, and two boundaries about 16 Å apart, which an inversion makes alike. r²SCAN relaxed its atoms (to 0.015 eV/Å, on a coarser mesh, and without the program's test for saddles) and its third vector. The energies are single points on a mesh of 18 k-points in the whole zone, in a single layer along the normal, with a Gaussian smearing of 0.15 eV extrapolated to none, and with the search for lower electronic states on. Those in PBEsol and RPBE are on r²SCAN's structures, scaled evenly to each method's own bulk volume. The plane waves fade out smoothly around 450 eV in r²SCAN, 450 eV in PBEsol and 450 eV in RPBE. The segregation energy is the mean cost of moving a guest to the boundary from the perfect crystal, so a negative one favours the boundary. In the perfect crystal the guest is the same antisite, which needn't be the way in which the crystal takes up that excess. That cell is fixed, and has 144 sites and 70 k-points. Any of the host's formula units that are gained or lost count at the bulk's energy. The clean boundary has the same cutoffs and k-points.", "method_of_the_resistance": "Landauer transmission at zero bias between two semi-infinite perfect crystals, from plane-wave PAW DFT in our DFT code, in r²SCAN, PBEsol and LAK (the meta-GGA of Lebeda, Aschebrock and Kümmel), all on one structure. The junction's potential comes from a slab of 388 atoms, with about 15 Å or more of each crystal, k-points that span 38 Å or more, a Gaussian smearing of 0.1 eV and no search for lower electronic states. Each crystal's potential comes from a bulk run of its own. The plane waves fade out smoothly around 450 eV in r²SCAN, 360 eV in PBEsol and 570 eV in LAK. The conductance per area, G, is averaged over the electrons' energies at 300 K, with the atoms at rest, and is summed over 42 inequivalent k-points in r²SCAN, on a fixed mesh of 10×8. With G₁ and G₂ the perfect crystals' ballistic conductances, the specific resistance is 1/G − (1/G₁ + 1/G₂)/2, a formula that takes the arriving electrons' directions to be randomised. 1 fΩ m² is 10⁻¹⁵ Ω m². The junction is one boundary of the periodic cell, cut midway to the next on each side, and not relaxed again. The program's second, refined self-consistent run was left out.", "structure_found_by": "The clean boundary is the lowest that r²SCAN relaxed after a search on learned potentials. Each of its repeats was given 2 guests. 4 independent searches, and one more from their best, made 12,492 trials on the learned NEP89 and PET-MAD-XS, many with annealing, that varied the guests' places and the host's atoms. The learned PET-MAD ranked the best, and another learned potential annealed the lowest again. r²SCAN relaxed 19 candidates, and this is the lowest that ended soundly, as the relaxation's mesh ranked them. No larger repeat was tried, and the search kept the boundary to a layer about 10 Å thick. The host could rebuild, so the added resistance includes any change of the host's own form, and the segregation energy any gain that the clean boundary's search had missed. A guest here is one more Ru atom and one Al atom fewer, on no fixed site.", "tests": "For three lone O and C atoms at such boundaries in Ru and Cu, finer meshes at the boundary changed the segregation energy by at most 0.025 eV (2.5%). A finer sum over k-points, with 15 Å of each crystal in place of 11, changed the added resistance by at most 3% of itself. Thicker grains weren't tested with a guest. Without one, grains about 1.7 times as thick changed the resistance by 7% in MoSi2, by 4% in Cu and by under 2% in seven other conductors. On 15 ordered grain boundaries in 11 conductors, 25 Å of each crystal in the slab changed the resistance by at most 0.5%. As a second code, SIESTA with TBtrans repeated 21 of our smaller general boundaries and faults in PBEsol, on the same structures and by the same formula. Of those, 9 had guests, and all were drawn at random. Our DFT code's whole resistance differed from SIESTA's by a median 0.9%, and by at most 19%.", "lab_check": "We found no usable measurement of what a known amount of an impurity adds to a boundary's resistance. On elemental metals' clean boundaries this method missed its lab check, as in earlier studies, since real polycrystals resisted up to several times as much. These energies haven't been compared with measurements.", "geometry": {"chosen": "At random, from the boundaries with unlike planes on the two sides that fit a small periodic cell, are turned by over 15° and lie over 10° from a symmetric one, leaving out those near Σ3 to Σ11. It stands for a general boundary, but isn't a draw from a real film's.", "lower grain": {"plane": "(1 -4 1)", "along_x": "[-1 -1 -3]"}, "upper grain": {"plane": "(-11 -4 5)", "along_x": "[-1 -1 -3]"}, "disorientation_deg": 35.4, "that_smallest_equivalent_rotation's_axis_from_the_boundary's_normal_deg": 18, "sigma": 27, "largest_strain_of_either_grain_in_the_plane_percent": 0.0, "r²SCAN_lattice_constants_A": [2.983, 2.983, 2.983]}, "doubts": ["The added resistance includes any change of the host's own form, which wasn't told apart from the guests' effect.", "Some of these results are doubtful; see the notes after them."], "guests_per_nm2": 1.77, "Ru_atoms_beyond_the_formula's_per_nm2": 3.5, "segregation_energy_eV": {"r²SCAN": -0.54, "PBEsol": -0.86, "RPBE": -0.71}, "resistance": {"r²SCAN": {"specific_resistance_fOhm_m2": 1.87, "conductance_per_fOhm_m2": 0.3815, "perfect_crystal's_ballistic_conductance_per_fOhm_m2": {"lower grain": 1.31, "upper grain": 1.36}, "percent_of_channels_reflected": {"lower grain": 70.8, "upper grain": 71.9}, "percent_that_must_reflect_for_want_of_a_channel_at_the_same_wavevector_of_this_cell": {"lower grain": 2.0, "upper grain": 6.0}, "change_in_the_resistance_on_every_other_k_point_percent": 0.3}, "PBEsol": {"specific_resistance_fOhm_m2": 1.76, "conductance_per_fOhm_m2": 0.3992, "perfect_crystal's_ballistic_conductance_per_fOhm_m2": {"lower grain": 1.32, "upper grain": 1.36}, "percent_of_channels_reflected": {"lower grain": 69.7, "upper grain": 70.6}, "percent_that_must_reflect_for_want_of_a_channel_at_the_same_wavevector_of_this_cell": {"lower grain": 2.0, "upper grain": 5.0}, "change_in_the_resistance_on_every_other_k_point_percent": 0.3}, "LAK": {"specific_resistance_fOhm_m2": 2.01, "conductance_per_fOhm_m2": 0.3619, "perfect_crystal's_ballistic_conductance_per_fOhm_m2": {"lower grain": 1.3, "upper grain": 1.35}, "percent_of_channels_reflected": {"lower grain": 72.2, "upper grain": 73.2}, "percent_that_must_reflect_for_want_of_a_channel_at_the_same_wavevector_of_this_cell": {"lower grain": 2.0, "upper grain": 6.0}, "change_in_the_resistance_on_every_other_k_point_percent": 0.4}}, "its_range_across_methods_as_percent_of_their_mean": 13.3, "resistivity_that_one_such_boundary_across_a_line_every_10_nm_would_add_uOhm_cm": {"r²SCAN": 18.7, "PBEsol": 17.6, "LAK": 20.1}, "the_clean_boundary": {"r²SCAN_energy_J_m2": 1.78, "specific_resistance_fOhm_m2": {"r²SCAN": 1.66, "PBEsol": 1.56, "LAK": 1.77}}, "added_resistance": {"fOhm_m2": {"r²SCAN": 0.22, "PBEsol": 0.19, "LAK": 0.24}, "as_percent_of_the_clean": {"r²SCAN": 13.0, "PBEsol": 12.4, "LAK": 13.4}, "agreement": "Every method has the resistance rise.", "fOhm_m2_on_every_other_k_point": {"r²SCAN": 0.22, "PBEsol": 0.2, "LAK": 0.24}}, "the_boundary": {"about": "In r²SCAN, against the perfect crystal with as many atoms, so that the excess volume and the changes in pairs include the change of composition. An atom is disturbed if its dozen or so nearest neighbours lie, as a root mean square, over 0.26 Å from their places on either side, where one of the wrong element counts as missing. A guest's neighbours reach to 1.25 times its shortest bond to another element, allowing for the atoms' sizes.", "the_guest_in_the_bulk": {"sort": "in an atom's place", "neighbours_A": [["Ru", 2.59], ["Ru", 2.59], ["Ru", 2.59], ["Ru", 2.59], ["Ru", 2.59], ["Ru", 2.59], ["Ru", 2.6], ["Ru", 2.6], ["Al", 2.98], ["Al", 2.98], ["Al", 2.98], ["Al", 2.99], ["Al", 2.99], ["Al", 2.99]], "Voronoi_volume_A3": 13.4, "Bader_charge_e": 0.07}, "with_the_guests": {"repeat's_area_A2": 113.3, "excess_volume_A3_per_A2": 0.38, "disturbed_atoms_per_nm2": 48.6, "thickness_of_their_layer_A": 8.9, "change_in_pairs_within_2.78_A_per_nm2": {"Al–Al": 11.5, "Al–Ru": -49.4, "Ru–Ru": 27.4}, "shortest_distances_A": {"Al–Al": {"here": 2.56, "in_the_bulk": 2.98}, "Al–Ru": {"here": 2.35, "in_the_bulk": 2.58}, "Ru–Ru": {"here": 2.49, "in_the_bulk": 2.98}}, "roomiest_hole's_distance_to_its_atoms_A": {"here": 2.2, "in_the_bulk": 1.67}}, "clean": {"repeat's_area_A2": 113.3, "excess_volume_A3_per_A2": 0.39, "disturbed_atoms_per_nm2": 41.5, "thickness_of_their_layer_A": 7.6, "change_in_pairs_within_2.78_A_per_nm2": {"Al–Al": 8.8, "Al–Ru": -36.2, "Ru–Ru": 13.2}, "shortest_distances_A": {"Al–Al": {"here": 2.59, "in_the_bulk": 2.98}, "Al–Ru": {"here": 2.34, "in_the_bulk": 2.58}, "Ru–Ru": {"here": 2.5, "in_the_bulk": 2.98}}, "roomiest_hole's_distance_to_its_atoms_A": {"here": 2.19, "in_the_bulk": 1.67}}}, "structure": {"repeat_in_the_plane_A": [[9.8936, 0.0, 0.0], [-4.4971, 11.4477, 0.0]], "lower_crystal": {"fills_the_heights_below_A": -0.352, "vectors_A": [[1.7988, 3.8159, 0.0], [-8.0948, 3.8159, 0.0], [-2.6983, -1.06, 0.7031]], "atoms_A": [["Ru", 4.047, 2.756, 0.703], ["Al", 1.799, 3.816, 0.0]]}, "atoms_between_A": [["Ru", 6.764, 3.823, -0.012], ["Al", 1.811, 3.806, -0.011], ["Al", 0.0, 0.0, 0.0], ["Ru", 4.947, 0.0, 0.0], ["Al", 3.585, 7.642, 0.011], ["Ru", -1.368, 7.625, 0.012], ["Al", -0.882, 2.741, 0.687], ["Ru", 5.841, 6.572, 0.699], ["Al", 2.7, 10.388, 0.7], ["Ru", 4.061, 2.752, 0.7], ["Ru", -2.26, 10.39, 0.71], ["Al", 0.891, 6.582, 0.716], ["Al", 6.32, 1.683, 1.384], ["Ru", 3.153, 5.514, 1.405], ["Al", -0.019, 9.328, 1.407], ["Ru", 1.366, 1.687, 1.409], ["Ru", 4.935, 9.331, 1.42], ["Al", -1.799, 5.527, 1.426], ["Al", 5.416, 4.449, 2.092], ["Ru", 0.464, 4.454, 2.103], ["Al", 3.587, 0.619, 2.116], ["Ru", 8.567, 0.616, 2.122], ["Ru", 2.232, 8.272, 2.126], ["Al", -2.719, 8.281, 2.131], ["Al", 2.707, 3.371, 2.799], ["Ru", 7.683, 3.382, 2.799], ["Ru", 1.355, 10.997, 2.808], ["Al", -3.588, 11.022, 2.822], ["Al", 4.487, 7.238, 2.825], ["Ru", -0.453, 7.239, 2.84], ["Ru", 4.959, 2.291, 3.474], ["Al", 0.025, 2.306, 3.476], ["Al", 1.773, 6.158, 3.524], ["Ru", 6.728, 6.183, 3.527], ["Ru", -1.363, 9.963, 3.535], ["Al", 3.569, 9.962, 3.539], ["Al", 7.194, 1.245, 4.14], ["Al", -0.896, 5.136, 4.173], ["Ru", 4.048, 5.11, 4.178], ["Ru", 5.798, 8.953, 4.269], ["Al", 0.872, 8.948, 4.281], ["Ru", 2.191, 1.257, 4.315], ["Al", 6.286, 4.006, 4.783], ["Al", 4.513, 0.175, 4.85], ["Ru", 1.344, 3.971, 4.901], ["Ru", 3.086, 7.863, 4.94], ["Al", -1.87, 7.907, 4.955], ["Ru", 9.407, 0.234, 5.031], ["Al", 3.656, 2.962, 5.466], ["Ru", 8.497, 2.932, 5.58], ["Al", -2.727, 10.598, 5.624], ["Al", 5.344, 6.852, 5.652], ["Ru", 0.389, 6.843, 5.675], ["Ru", 2.289, 10.709, 5.735], ["Al", 2.681, 5.723, 6.202], ["Ru", 7.582, 5.688, 6.27], ["Ru", 5.9, 1.865, 6.321], ["Al", 4.356, 9.482, 6.369], ["Ru", -0.525, 9.617, 6.447], ["Ru", 0.782, 1.844, 6.609], ["Al", -0.005, 4.655, 6.792], ["Ru", 5.084, 4.562, 6.907], ["Ru", 3.221, 0.901, 6.977], ["Al", 1.765, 8.565, 7.023], ["Ru", -3.335, 8.629, 7.192], ["Ru", 8.3, 1.026, 7.205], ["Ru", 2.406, 3.525, 7.546], ["Al", -1.193, 7.564, 7.612], ["Ru", 7.27, 3.525, 7.76], ["Al", 0.916, 11.076, 7.798], ["Ru", 3.845, 7.322, 7.805], ["Ru", -4.082, 11.026, 7.933], ["Al", 6.354, 6.354, 8.397], ["Ru", 4.67, 2.498, 8.482], ["Ru", 3.237, 10.244, 8.738], ["Ru", -1.095, 5.487, 8.834], ["Al", 3.917, 5.137, 8.87], ["Al", 0.255, 3.303, 8.947], ["Al", -1.433, 10.338, 8.954], ["Ru", 1.947, 1.379, 9.059], ["Al", 6.763, 1.286, 9.207], ["Ru", 0.423, 8.381, 9.22], ["Al", 5.04, 8.559, 9.438], ["Al", 1.379, 6.011, 9.723], ["Ru", 9.058, 1.408, 10.017], ["Ru", 2.589, 3.73, 10.206], ["Al", 7.721, 3.729, 10.217], ["Ru", -2.552, 8.539, 10.319], ["Ru", 0.892, 10.964, 10.378], ["Al", -3.918, 10.856, 10.492], ["Al", 4.022, 1.594, 10.586], ["Al", 2.375, 8.734, 10.676], ["Ru", 3.735, 6.532, 10.827], ["Al", -1.187, 6.529, 11.029], ["Ru", 0.083, 4.299, 11.229], ["Al", 4.924, 4.28, 11.291], ["Ru", 6.311, 2.137, 11.445], ["Al", 1.327, 2.023, 11.538], ["Ru", -1.756, 11.284, 11.564], ["Al", 3.162, 11.362, 11.58], ["Al", -0.371, 9.152, 11.734], ["Ru", 4.571, 9.197, 11.767], ["Ru", 1.024, 7.026, 12.041], ["Al", 5.93, 7.031, 12.062], ["Ru", 7.235, 4.826, 12.376], ["Al", 2.327, 4.888, 12.437], ["Al", 8.602, 2.582, 12.571], ["Ru", 3.595, 2.637, 12.716], ["Ru", 0.001, 0.38, 12.785], ["Al", 4.97, 0.407, 12.835], ["Al", -3.095, 9.645, 12.959], ["Ru", 1.849, 9.701, 12.977], ["Ru", -1.744, 7.517, 13.214], ["Al", 3.218, 7.521, 13.248], ["Al", -0.377, 5.351, 13.525], ["Ru", 4.563, 5.353, 13.532], ["Ru", 0.94, 3.125, 13.793], ["Al", 5.886, 3.145, 13.795], ["Al", 2.258, 0.864, 13.954], ["Ru", 7.225, 0.938, 13.97], ["Ru", -0.864, 10.155, 14.153], ["Al", 4.056, 10.173, 14.188], ["Al", 0.5, 8.003, 14.388], ["Ru", 5.444, 8.014, 14.409], ["Al", 6.802, 5.851, 14.701], ["Ru", 1.84, 5.848, 14.713], ["Ru", 8.15, 3.632, 14.921], ["Al", 3.192, 3.687, 14.989], ["Al", -0.422, 1.416, 15.145], ["Ru", 4.517, 1.441, 15.163], ["Al", 1.382, 10.668, 15.337], ["Ru", -3.577, 10.659, 15.344], ["Al", -2.216, 8.479, 15.591], ["Ru", 2.73, 8.488, 15.602]], "upper_crystal": {"fills_the_heights_above_A": 15.73, "vectors_A": [[-9.8936, 0.0, 0.0], [4.4971, -11.4477, 0.0], [-3.5977, -2.1906, 0.2344]], "atoms_A": [["Ru", 2.738, 8.498, 15.613], ["Al", 0.49, 8.003, 14.441]]}}, "notes_on_the_results": {"doubts": ["Moments lower the guest's cell of the bulk by 0.44 eV in r²SCAN (with up to 1.4 μB), 0.11 eV in PBEsol (with up to 1.2 μB) and 0.19 eV in RPBE (with up to 1.3 μB). Every method finds them, so they may well be real. The energy takes that state, unrelaxed, but the structure and the resistance are those of the higher state without spin."]}, "run_times": ["search for the boundary's low forms, on the learned potentials NEP89, PET-MAD-XS and PET-MAD, 5 runs: 6,254 to 6,316 s each on 32 vCPUs (AMD EPYC, Intel Xeon).", "anneals by molecular dynamics, and relaxations with a learned potential, and not DFT, 2 runs (262 to 266 atoms): 326 to 397 s each on one shared H100.", "r²SCAN relaxation of a form of the boundary, in our DFT code, 19 runs (262 to 266 atoms): 183 to 1,255 s each on 16 vCPUs (AMD EPYC, AMD EPYC 9755, Intel Xeon, Intel Xeon 6975P-C, Intel Xeon Platinum 8375C).", "r²SCAN relaxation of the guest in the perfect crystal, in our DFT code (144 atoms): 10 s on one H200.", "r²SCAN single point of the perfect supercell, in our DFT code, 2 runs (144 atoms): 6 to 78 s each on one H200.", "r²SCAN single point of the guest in the perfect crystal, in our DFT code (144 atoms): 65 s on one H200.", "PBEsol relaxation of the bulk, in our DFT code (2 atoms): 6 s on 16 vCPUs (AMD EPYC).", "PBEsol single point of the guest in the perfect crystal, in our DFT code (144 atoms): 39 s on one H200.", "PBEsol single point of the perfect supercell, in our DFT code (144 atoms): 38 s on one H200.", "RPBE relaxation of the bulk, in our DFT code (2 atoms): 6 s on 16 vCPUs (AMD EPYC).", "RPBE single point of the guest in the perfect crystal, in our DFT code (144 atoms): 42 s on one H200.", "RPBE single point of the perfect supercell, in our DFT code (144 atoms): 51 s on one H200.", "r²SCAN single point of the bicrystal with its guests, in our DFT code (262 atoms): 122 s on one H100.", "r²SCAN single points of the grains' perfect crystals, in our DFT code (2 atoms): 16 s on one H200.", "PBEsol single point of the bicrystal with its guests, in our DFT code (262 atoms): 62 s on one H100.", "PBEsol single points of the grains' perfect crystals, in our DFT code (2 atoms): 19 s on one H200.", "RPBE single point of the bicrystal with its guests, in our DFT code (262 atoms): 39 s on one H100.", "RPBE single points of the grains' perfect crystals, in our DFT code (2 atoms): 11 s on one H200.", "r²SCAN single point of the bicrystal, in our DFT code (262 atoms): 112 s on one H200.", "PBEsol single point of the bicrystal, in our DFT code (262 atoms): 50 s on one H200.", "RPBE single point of the bicrystal, in our DFT code (262 atoms): 58 s on one H200.", "r²SCAN transmission in our DFT code, 2 runs (388 atoms): 222 to 249 s each on one H100.", "PBEsol transmission in our DFT code, 2 runs (388 atoms): 201 to 205 s each on one H100.", "LAK transmission in our DFT code, 2 runs (388 atoms): 289 to 301 s each on one H100."]}